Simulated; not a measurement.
{"title": "A matched pair for the selective deposition of HfO₂: HfCl₄, with Si(nPr)(OMe)₃ as the inhibitor, on TaN(100) and on SiO₂", "precursor": "HfCl₄ [hafnium tetrachloride]", "inhibitor": "Si(nPr)(OMe)₃ [trimethoxy(propyl)silane]", "co-reactant": "H₂O [water]", "series": ["Selective deposition: HfCl₄ [hafnium tetrachloride], after Si(nPr)(OMe)₃ [trimethoxy(propyl)silane], on two surfaces. The first is each member in turn, and the second is amorphous SiO₂ with 4.1 OH per nm²", "Selective deposition: HfCl₄ [hafnium tetrachloride], after each inhibitor, on two surfaces. The first is bare cubic TaN(100), distorted, and the second is amorphous SiO₂ with 4.1 OH per nm²"], "method": "Plane-wave PAW DFT, on periodic slabs. Learned potentials quenched any glass and proposed the poses and paths, and r²SCAN+rVV10 refined the lowest, so it gives the structures, bond lengths and charges. The other functionals' energies are single points on those structures, with hybrids only where the slab has a gap. A lower pose or path may exist, and only a few sorts of first reaction were searched. On a layer those were up to three sorts at what is left of the surface, and one attack on the inhibitor.", "known_errors": "Such calculations failed our test of whether they predict a measured selectivity. A kinetic rule, which we fixed beforehand, turned their energies into a call of growth on one surface, on the other, or with no selectivity. It was right for 22 of 50 published cases (44%), where always saying “no selectivity” is right for 25. Of the 25 selective cases it got 6 and had 3 backwards, and it called 9 of the other 25 selective. Where all the functionals agreed it was right for 19 of 38. On 24 further cases it got 11, as does that same guess. This tests the slabs, the energies and that rule together, and says nothing of any one energy's accuracy. The simpler comparisons of rates that are given here weren't tested themselves, and neither they nor the methods' agreement should be read as a forecast of whether or where a film grows. Each surface is one small, ideal patch, which is taken to stay as it is. A rate is that of the most reactive site that was found, however scarce, so a face with few such sites can seem as reactive as one with many. Steps, grain boundaries, dirt, later reactions, the precursor's decomposition in the gas and the growth of nuclei are left out, so a ratio of first steps' rates isn't a film's selectivity. This method's transition states missed our check against measurements: r²SCAN+rVV10 put 18 of 19, mostly of small molecules on silicon and metals, lower against the gas than experiments do, and was off by 0.38 eV on average (76% of their mean size, or 3.7 decades in a rate at 250 °C), and rev-vdW-DF2 by 0.30 eV (59%). A second check judged r²SCAN+rVV10's mean errors by pass marks that we fixed beforehand. Its measurements are mostly of small molecules, and its desorptions mostly of weakly bound ones, near 200 K. The 55 free-energy barriers to desorption from metals were 22% off, mostly too high, which passes, but is no better than guessing one value for all (rev-vdW-DF2 was 30% off, mostly too low, and misses). Without Au and Ag r²SCAN+rVV10's error is 32%, which would miss. The 31 on bare oxides and graphite were 18% off, which passes (rev-vdW-DF2 was 29% off, and misses). The 20 prefactors of desorption were 1.5 decades off, mostly too high, which only just passes, but is no better than guessing one value for all. The 16 free-energy barriers to a first reaction on metals were 26% off, mostly too low, which misses (rev-vdW-DF2 was 26% off, mostly too low, and misses). The 14 free-energy barriers to a layer's decomposition on metals were 51% off, mostly too high, which misses, and is no better than guessing one value for all (rev-vdW-DF2 was 50% off, and misses). The worst was four times too high, in a perfect layer that left its fragments no free site, and 3 more layers gave no value. The 10 chances that a precursor reacts at a collision were 4.2 decades off, too high in 8, which misses, and is no better than guessing one value for all (rev-vdW-DF2 was 4.0 decades off, too high in 8, and misses). About half of those references are our estimates from the dose that saturates a face, whereas the calculation is for its best site. The 12 chances that H₂ or CH₄ reacts at a collision with a metal were 1.6 decades off, too high in 12, which passes (rev-vdW-DF2 was 1.0 decades off, too high in 10, and passes). The 43 full layers' densities were 27% off, which misses. On metals the outcome was right for 42 of 43 molecules that react on heating, and 18 of 27 that leave whole, which misses. Another 5 of its slowest cases hadn't ended. No rate was checked for a precursor of Mo, Ru or Hf, on a native oxide, or for any precursor on a layer. The TaN(100) slab isn't in its lowest form. The values here count from the slab as it was prepared, unless they say otherwise. We didn't test whether a state has taken a lower form. Our TaN(100) has only three planes, which may be too few. The SiO₂ slab isn't in its lowest form. The values here count from the slab as it was prepared, unless they say otherwise.", "definitions": "Energies are electronic ones, in eV, with no zero-point term. A binding energy, a top and a reaction energy count from the surface and the molecule apart, and are negative where they lie lower. A reaction's top is its highest saddle, or what stands in for one, and its products may lie higher still. Its barrier is that top above the whole molecule's bound state, as it's given. No barrier was searched between that state and the gas or a path's start, so the desorption barrier is taken as the binding's size. A reaction's values are those of the site where its path was followed, and its product may lie lower at another. A table of the fastest reaction's rates takes each method's own fastest at each temperature. But on a layer each reaction's way in from the gas was followed too, and gives the top where it's the harder step. A layer's loss counts from the intact layer, with any co-reactant apart. It's that of one of the better-held molecules, so a weaker one may go sooner, and the last ones later. A method that has no value for it is given r²SCAN+rVV10's in the fates. Those and the uptakes are a freshly dosed layer's, before any co-reactant. A star marks what is bound to the surface, and ·H a molecule or ligand that has taken up a hydrogen.", "rates": {"about": "Rates are by transition-state theory, from each named method's energies on r²SCAN+rVV10's structures, with a value for each temperature. The spread is the range of the methods' logarithms. rev-vdW-DF2 and optB88-vdW are close kin, so their agreement shows little. Gases are ideal, with their translation, rigid rotation, symmetry number and spin. Calculated vibrations are r²SCAN+rVV10's harmonic ones, of the whole molecule and of the surface's light atoms that it engages. A small imaginary one counts as real, and any under 50 cm⁻¹ is raised to that. Vibrations from the clean face are r²SCAN+rVV10's harmonic ones for the same sort of state without the inhibitor, so they leave out any entropy that crowding takes. Estimated vibrations come from a rule of ours, which turns a gas's rigid motions into soft vibrations and is fitted to calculated ones, so their prefactors are only typical ones. On 919 calculated states, most of them outside that fit, it misses the free energy's thermal part by 12% on average (about 13-fold in a rate at 280 °C), and by far more with bulky ligands, so it's shifted to match a like calculated state where there is one. Every site is taken to cover 0.2 nm², to match the calculated one, to ignore its neighbours and to trap each molecule that strikes it while it's empty. Desorption follows from that by detailed balance. “At once” marks a constant over kT/h, about 10¹³ s⁻¹, where this theory fails and no spread is given. A reaction's rate is how fast an unreacted site is converted for good, if that were its only reaction. A product can fall back until its by-product leaves, or until a further step uses it up, which is assumed to take a second. Only the time that a site spends unreacted is counted, so a rate can exceed that step's. A layer's group that leaves as a molecule counts as lost only once it's in the gas. An H atom that splits off an arriving molecule on a metal is assumed not to return. The rate includes the wait for a molecule, so it can't exceed the collisions, and methods that all reach that limit may still differ on the barrier. Tunnelling, other conformers and a weakly bound molecule's free gliding are left out, so the spread isn't the whole error. These are single steps on an ideal face, and not rates of growth.", "celsius": [150, 250, 350], "pressures_Pa": {"precursor": 10, "inhibitor": 100, "co-reactant": 100}}, "surfaces": {"TaN(100)": {"is": "bare cubic TaN(100), distorted", "note": "Real cubic TaN has vacancies. This perfect, thin slab distorts, which lifts one top N in four and lowers the energy by about 0.17 eV for each top Ta. That pattern is this cell's, not a measured one, and an adsorbate can change it.", "work_function_eV": {"r²SCAN+rVV10": 3.34}}, "SiO₂": {"is": "amorphous SiO₂ with 4.1 OH per nm²", "note": "This is one patch of 1.5 nm² of one glass, whose sites differ from each other and from other patches'. It has strained small rings, and hollows about 5 Å deep.", "slab's_band_edges_from_the_vacuum_eV": {"r²SCAN+rVV10": {"highest_filled": -8.15, "lowest_empty": -1.93}, "HSE06-D3(BJ)": {"highest_filled": -9.09, "lowest_empty": -1.75}}}}, "precursor_on_the_clean_surfaces": {"TaN(100)": {"cell": "1.54 nm², 96 atoms before the gas, 3×3 k-points and 510 eV", "whole_molecule": {"held_by": "1 bond between its Hf and the face's N and 4 bonds between its Cl and the face's Ta", "shortest_distances_Å": {"its Hf to the face's N": 2.07, "its Cl to the face's Ta": 2.53}, "its_most_stretched_bond": "Hf–Cl, by 9%", "bader_charge_of_the_bound_molecule_e": -0.74, "binding_energy_eV": {"r²SCAN+rVV10": -4.22, "rev-vdW-DF2": -3.62, "optB88-vdW": -3.67, "spread": "0.60 eV (14%)"}, "vibrations": "calculated", "desorption": {"log10_prefactor_per_second_at_250_C": 18.7, "log10_rate_constant_per_second": {"r²SCAN+rVV10": [-30.2, -20.8, -14.5], "rev-vdW-DF2": [-23.0, -15.0, -9.6], "optB88-vdW": [-23.7, -15.5, -10.1], "spread": [7.2, 5.8, 4.9]}}}, "fastest_reaction_by_r²SCAN+rVV10_at_250_C": {"equation": "HfCl₄ → HfCl₃* + Cl*", "doubts": ["Some of these results are doubtful; see the notes after them."], "sort": "scission of its Hf–Cl bond", "lengths_at_its_top_Å": {"Hf–Cl, parting": 3.65}, "bader_charge_of_the_gas's_atoms_at_its_end_e": -0.91, "reaction_energy_eV": {"r²SCAN+rVV10": -3.59, "rev-vdW-DF2": -2.85, "optB88-vdW": -3.05, "spread": "0.74 eV (21%)"}, "vibrations": "calculated", "log10_prefactor_per_second_at_250_C": 13.0, "notes_on_the_results": {"doubts": ["An approximate top stands in for its transition state, so its rate is rough. By r²SCAN+rVV10 at 250 °C its product mostly falls back, so its rate rests on the assumed further step, and would be higher if that is quicker.", "Its saddle is DFT's version of a proposed path's top, and wasn't joined to the reactants and the product, so a higher one may lie on the way.", "Its reaction energy is that of a lower form of the product, to which no way was calculated."]}}}, "SiO₂": {"whole_molecule": {"held_by": "2 bonds between its Hf and the face's O and 2 hydrogen bonds between its Cl and the face's H", "shortest_distances_Å": {"its Hf to the face's O": 2.32, "its Cl to the face's H": 2.36}, "its_most_stretched_bond": "Hf–Cl, by 6%", "bader_charge_of_the_bound_molecule_e": -0.04, "binding_energy_eV": {"r²SCAN+rVV10": -1.32, "rev-vdW-DF2": -1.03, "optB88-vdW": -1.28, "HSE06-D3(BJ)": -1.36, "ωB97M-V": -1.44, "spread": "0.41 eV (31%)"}, "vibrations": "calculated", "desorption": {"log10_prefactor_per_second_at_250_C": 17.4, "log10_rate_constant_per_second": {"r²SCAN+rVV10": [3.0, 5.7, 7.6], "rev-vdW-DF2": [6.4, 8.5, 9.9], "optB88-vdW": [3.5, 6.2, 8.0], "HSE06-D3(BJ)": [2.5, 5.4, 7.3], "ωB97M-V": [1.6, 4.6, 6.7], "spread": [4.8, 3.9, 3.2]}}}, "fastest_reaction_by_r²SCAN+rVV10_at_250_C": {"equation": "O–H* + HfCl₄ → O–HfCl₃* + HCl", "sort": "exchange of its Cl with the face's O–H", "lengths_at_its_top_Å": {"O–H, parting": 1.39, "H–Cl, forming": 1.43, "Hf–O, forming": 2.1}, "reaction_energy_with_the_by_product_in_the_gas_eV": {"r²SCAN+rVV10": -0.56, "rev-vdW-DF2": -0.43, "optB88-vdW": -0.59, "HSE06-D3(BJ)": -0.66, "ωB97M-V": -0.67, "spread": "0.24 eV (43%)"}, "desorption_barrier_of_the_by_product_eV": {"r²SCAN+rVV10": 0.5, "rev-vdW-DF2": 0.4, "optB88-vdW": 0.49, "HSE06-D3(BJ)": 0.43, "ωB97M-V": 0.49, "spread": "0.10 eV (20%)"}, "vibrations": "calculated", "log10_prefactor_per_second_at_250_C": 12.5}}}, "inhibitor_on_the_clean_surfaces": {"TaN(100)": {"cell": "1.54 nm², 96 atoms before the gas, 3×3 k-points and 540 eV", "doubts": ["Some of these results are doubtful; see the notes after them."], "whole_molecule": {"held_by": "1 bond between its Si and the face's N and 3 bonds between its O and the face's Ta", "shortest_distances_Å": {"its Si to the face's N": 1.74, "its O to the face's Ta": 2.19}, "its_most_stretched_bond": "Si–O, by 15%", "bader_charge_of_the_bound_molecule_e": 0.0, "binding_energy_eV": {"r²SCAN+rVV10": -3.26, "rev-vdW-DF2": -2.81, "optB88-vdW": -3.03, "spread": "0.45 eV (14%)"}, "vibrations": "calculated", "desorption": {"log10_prefactor_per_second_at_250_C": 21.8, "log10_rate_constant_per_second": {"r²SCAN+rVV10": [-16.0, -8.7, -3.8], "rev-vdW-DF2": [-10.6, -4.4, -0.2], "optB88-vdW": [-13.2, -6.5, -1.9], "spread": [5.4, 4.3, 3.6]}}}, "fastest_reaction_by_r²SCAN+rVV10_at_250_C": {"equation": "Si(nPr)(OMe)₃ → C₆H₁₅O₃Si* + H*, by C–H scission, on the face's metal atoms", "sort": "scission of one of its C–H bonds on the face's metal atoms", "lengths_at_its_top_Å": {"C–H, parting": 1.49}, "bader_charge_of_the_gas's_atoms_at_its_end_e": -0.9, "reaction_energy_eV": {"r²SCAN+rVV10": -3.63, "rev-vdW-DF2": -2.99, "optB88-vdW": -3.19, "spread": "0.64 eV (18%)"}, "vibrations": "calculated", "log10_prefactor_per_second_at_250_C": 11.7}, "other_reactions": [{"equation": "Si(nPr)(OMe)₃ → C₆H₁₅O₃Si* + H*, by C–H scission, with the H going to the face's N", "r²SCAN+rVV10": {"reaction_energy_eV": -2.79}, "notes_on_the_results": {"doubts": ["At 250 °C its product mostly falls back."]}}], "notes_on_the_results": {"doubts": ["The single point of the bound molecule has a force of 0.13 eV/Å, where the run that made its structure had 0.03. That run had no spin, and the single point has moments."]}}, "SiO₂": {"whole_molecule": {"held_by": "2 hydrogen bonds between its O and the face's H", "shortest_distances_Å": {"its O to the face's H": 1.68}, "bader_charge_of_the_bound_molecule_e": 0.07, "binding_energy_eV": {"r²SCAN+rVV10": -1.42, "rev-vdW-DF2": -1.36, "optB88-vdW": -1.7, "HSE06-D3(BJ)": -1.54, "ωB97M-V": -1.47, "spread": "0.34 eV (24%)"}, "vibrations": "calculated", "desorption": {"log10_prefactor_per_second_at_250_C": 20.5, "log10_rate_constant_per_second": {"r²SCAN+rVV10": [4.8, 7.8, 9.9], "rev-vdW-DF2": [5.6, 8.5, 10.4], "optB88-vdW": [1.5, 5.2, 7.6], "HSE06-D3(BJ)": [3.4, 6.7, 8.9], "ωB97M-V": [4.3, 7.4, 9.5], "spread": [4.1, 3.3, 2.8]}}}, "fastest_reaction_by_r²SCAN+rVV10_at_250_C": {"equation": "O–H* + Si(nPr)(OMe)₃ → O–Si(nPr)(OMe)₂* + MeOH", "sort": "exchange of its OMe with the face's O–H", "lengths_at_its_top_Å": {"O–H, parting": 1.36, "Si–O, parting": 1.78, "H–O, forming": 1.08, "Si–O, forming": 2.09}, "reaction_energy_with_the_by_product_in_the_gas_eV": {"r²SCAN+rVV10": -0.9, "rev-vdW-DF2": -0.85, "optB88-vdW": -1.02, "HSE06-D3(BJ)": -1.0, "ωB97M-V": -0.91, "spread": "0.17 eV (19%)"}, "desorption_barrier_of_the_by_product_eV": {"r²SCAN+rVV10": 0.4, "rev-vdW-DF2": 0.32, "optB88-vdW": 0.43, "HSE06-D3(BJ)": 0.33, "ωB97M-V": 0.39, "spread": "0.11 eV (27%)"}, "vibrations": "calculated", "log10_prefactor_per_second_at_250_C": 12.0}}}, "inhibitor_layers": {"TaN(100)": {"form": "a layer of SiC₆H₁₅O₃ from Si(nPr)(OMe)₃, held by Si–N, O–Ta and C–Ta bonds (Si(nPr)(OMe)₃ → SiC₆H₁₅O₃* + ½ H₂)", "doubts": ["Some of these results are doubtful; see the notes after them."], "molecules_in_the_cell": 2, "molecules_per_nm2": 1.3, "height_Å": 4.1, "bonds_to_the_face": {"Si–N": {"for_each_molecule": 1.0, "mean_Å": 1.78}, "C–Ta": {"for_each_molecule": 1.0, "mean_Å": 2.36}, "O–Ta": {"for_each_molecule": 3.0, "mean_Å": 2.18}}, "share_of_the_face_hidden_from_above": 0.72, "widest_opening_from_above_Å": 3.8, "widest_opening_with_one_missing_Å": 7.3, "energy_of_adding_the_first_eV": {"r²SCAN+rVV10": -3.09, "rev-vdW-DF2": -2.54, "optB88-vdW": -2.7, "spread": "0.55 eV (18%)"}, "notes_on_the_results": {"doubts": ["The program warned of the clean slab (uncompensated moments).", "The single point of the cell with 2 molecules lies 0.07 eV below its relaxation's last energy, so the two are in unlike electronic states."]}}, "SiO₂": {"form": "a layer of SiC₅H₁₃O₂ from Si(nPr)(OMe)₃, held by Si–O bonds, in place of some of the face's H (Si(nPr)(OMe)₃ + H* → SiC₅H₁₃O₂* + CH₄O)", "molecules_in_the_cell": 4, "molecules_per_nm2": 2.8, "height_Å": 4.7, "bonds_to_the_face": {"Si–O": {"for_each_molecule": 1.0, "mean_Å": 1.64}}, "hydrogen_bonds": {"the face's O–H to its O": {"for_each_molecule": 0.2, "mean_Å": 1.66}}, "share_of_the_face_hidden_from_above": 0.97, "widest_opening_from_above_Å": 0.7, "widest_opening_with_one_missing_Å": 4.2, "face's_protons_left_in_the_cell": {"O–H": 2}, "energy_of_adding_the_first_eV": {"r²SCAN+rVV10": -0.97, "rev-vdW-DF2": -0.94, "optB88-vdW": -1.12, "HSE06-D3(BJ)": -1.1, "ωB97M-V": -1.0, "spread": "0.18 eV (19%)"}, "loss_by_heat": {"equation": "C₅H₁₃O₂Si* + H* → C₃H₈ + C₂H₆O₂Si*", "doubts": ["The step C₅H₁₃O₂Si* + H* → C₃H₈ + C₂H₆O₂Si* uses up a cell's 2 remaining acidic H, so by itself it can take at most 2 of its 4 molecules, and only thins the layer.", "Some of these results are doubtful; see the notes after them."], "reaction_energy_with_the_by_product_in_the_gas_eV": {"r²SCAN+rVV10": -0.63, "rev-vdW-DF2": -0.66, "optB88-vdW": -0.49, "HSE06-D3(BJ)": -0.66, "ωB97M-V": -0.55, "spread": "0.17 eV (27%)"}, "vibrations": "calculated", "log10_rate_per_molecule_per_second": {"r²SCAN+rVV10": [-17.2, -11.5, -7.6], "rev-vdW-DF2": [-16.5, -10.9, -7.1], "optB88-vdW": [-17.7, -11.9, -8.0], "HSE06-D3(BJ)": [-17.9, -12.1, -8.1], "ωB97M-V": [-19.4, -13.3, -9.1], "spread": [2.9, 2.4, 2.0]}, "notes_on_the_results": {"doubts": ["A stretch of its way has no located saddle, and a higher one may lie there.", "The step C₅H₁₃O₃Si* + H* → C₅H₁₄O₃Si uses up a cell's 2 remaining acidic H, so by itself it can take at most 2 of its 4 molecules, and only thins the layer.", "The layer is crowded, in that its weakest molecule gains 0.3 eV less than a lone one in r²SCAN+rVV10. Any one molecule's loss can relieve that, so a fast loss may only thin the layer."]}}, "loss_by_H₂O": {"equation": "C₅H₁₃O₂Si* + H₂O → C₅H₁₄O₃Si + H*", "doubts": ["Some of these results are doubtful; see the notes after them."], "reaction_energy_with_the_by_product_in_the_gas_eV": {"r²SCAN+rVV10": 1.01, "rev-vdW-DF2": 0.88, "optB88-vdW": 1.29, "HSE06-D3(BJ)": 1.08, "ωB97M-V": 1.17, "spread": "0.41 eV (41%)"}, "vibrations": "calculated", "log10_rate_per_molecule_per_second": {"r²SCAN+rVV10": [-9.8, -7.7, -6.3], "rev-vdW-DF2": [-10.0, -7.9, -6.5], "optB88-vdW": [-10.1, -8.0, -6.5], "HSE06-D3(BJ)": [-11.5, -9.1, -7.5], "ωB97M-V": [-11.2, -8.8, -7.3], "spread": [1.7, 1.4, 1.2]}, "notes_on_the_results": {"doubts": ["The layer is crowded, in that its weakest molecule gains 0.3 eV less than a lone one in r²SCAN+rVV10. Any one molecule's loss can relieve that, so a fast loss may only thin the layer."]}}, "notes_on_the_results": {"doubts": ["By r²SCAN+rVV10 this form wouldn't be taken up in 100 s at 100 Pa and then stay for a second, between 100 and 300 °C, so the layer may not form."]}}}, "precursor_on_a_full_layer": {"SiO₂": {"note": "These take the layer as given, though r²SCAN+rVV10 doesn't show it to stay at 150 or 250 or 350 °C.", "whole_molecule": {"held_by": "bonding of its Hf to an inhibitor's O", "shortest_distances_Å": {"its Hf to an inhibitor's O": 2.26}, "height_of_its_Hf_above_the_undisturbed_layer's_highest_heavy_atom_Å": 0.4, "bader_charge_of_the_bound_molecule_e": -0.06, "binding_energy_eV": {"r²SCAN+rVV10": -0.94, "rev-vdW-DF2": -0.78, "optB88-vdW": -1.01, "HSE06-D3(BJ)": -0.94, "ωB97M-V": -1.05, "spread": "0.27 eV (29%)"}, "vibrations": "estimated", "desorption": {"log10_prefactor_per_second_at_250_C": 19.0, "log10_rate_constant_per_second": {"r²SCAN+rVV10": [7.6, 9.8, 11.3], "rev-vdW-DF2": [9.6, 11.4, 12.6], "optB88-vdW": [6.9, 9.2, 10.8], "HSE06-D3(BJ)": [7.7, 9.9, 11.4], "ωB97M-V": [6.3, 8.8, 10.4], "spread": [3.3, 2.6, 2.2]}}}, "fastest_reaction_by_r²SCAN+rVV10_at_250_C": {"equation": "O–H* + HfCl₄ → O–HfCl₃* + HCl", "doubts": ["Some of these results are doubtful; see the notes after them."], "sort": "exchange of its Cl with the face's O–H", "lengths_at_its_top_Å": {"O–H, parting": 1.07, "H–Cl, forming": 1.7, "Hf–O, forming": 2.22}, "reaction_energy_with_the_by_product_in_the_gas_eV": {"r²SCAN+rVV10": 0.27, "rev-vdW-DF2": 0.54, "optB88-vdW": 0.38, "HSE06-D3(BJ)": 0.27, "ωB97M-V": -0.01, "spread": "0.55 eV (204%)"}, "desorption_barrier_of_the_by_product_eV": {"r²SCAN+rVV10": 0.41, "rev-vdW-DF2": 0.32, "optB88-vdW": 0.44, "HSE06-D3(BJ)": 0.35, "ωB97M-V": 0.37, "spread": "0.12 eV (29%)"}, "vibrations": "calculated and from the clean face and estimated", "log10_prefactor_per_second_at_250_C": 13.1, "notes_on_the_results": {"doubts": ["Its saddle wasn't followed down to the reactants and the products."]}}, "other_reactions": [{"equation": "O–[C₅H₁₃O₂Si]* + HfCl₄ → O–HfCl₃* + [C₅H₁₃O₂Si]Cl, where the inhibitor's group is in square brackets", "doubts": ["Some of these results are doubtful; see the notes after them."], "r²SCAN+rVV10": {"reaction_energy_with_the_by_product_in_the_gas_eV": -0.13}, "notes_on_the_results": {"doubts": ["In the learned potential its products didn't keep the equation's bonds while they lay together on the surface, so only their energy apart is given.", "Other bonds changed too, or an inhibitor was pushed up, and the energies include that."]}}]}}, "precursor_on_a_layer_with_one_molecule_missing": {"SiO₂": {"note": "These take the layer as given, though r²SCAN+rVV10 doesn't show it to stay at 150 or 250 or 350 °C.", "whole_molecule": {"held_by": "bonding of its Hf to the face's O", "shortest_distances_Å": {"its Hf to the face's O": 2.23}, "height_of_its_Hf_above_the_undisturbed_layer's_highest_heavy_atom_Å": -2.6, "bader_charge_of_the_bound_molecule_e": -0.07, "binding_energy_eV": {"r²SCAN+rVV10": -1.26, "rev-vdW-DF2": -1.04, "optB88-vdW": -1.33, "HSE06-D3(BJ)": -1.35, "ωB97M-V": -1.37, "spread": "0.33 eV (26%)"}, "vibrations": "estimated", "desorption": {"log10_prefactor_per_second_at_250_C": 17.6, "log10_rate_constant_per_second": {"r²SCAN+rVV10": [2.3, 5.3, 7.2], "rev-vdW-DF2": [5.0, 7.5, 9.1], "optB88-vdW": [1.5, 4.6, 6.7], "HSE06-D3(BJ)": [1.3, 4.4, 6.5], "ωB97M-V": [1.0, 4.2, 6.3], "spread": [4.0, 3.3, 2.8]}}}, "fastest_reaction_by_r²SCAN+rVV10_at_250_C": {"equation": "O–H* + HfCl₄ → O–HfCl₃* + HCl", "doubts": ["Some of these results are doubtful; see the notes after them."], "sort": "exchange of its Cl with the face's O–H", "lengths_at_its_top_Å": {"O–H, parting": 1.35, "H–Cl, forming": 1.43, "Hf–O, forming": 2.03}, "reaction_energy_with_the_by_product_in_the_gas_eV": {"r²SCAN+rVV10": -0.79, "rev-vdW-DF2": -0.67, "optB88-vdW": -0.93, "HSE06-D3(BJ)": -0.94, "ωB97M-V": -0.95, "spread": "0.28 eV (35%)"}, "desorption_barrier_of_the_by_product_eV": {"r²SCAN+rVV10": 0.34, "rev-vdW-DF2": 0.3, "optB88-vdW": 0.36, "HSE06-D3(BJ)": 0.34, "ωB97M-V": 0.31, "spread": "0.06 eV (18%)"}, "vibrations": "calculated and from the clean face and estimated", "log10_prefactor_per_second_at_250_C": 13.1, "notes_on_the_results": {"doubts": ["Its saddle wasn't followed down to the reactants and the products."]}}, "other_reactions": [{"equation": "O–[C₅H₁₃O₂Si]* + HfCl₄ → O–HfCl₃* + [C₅H₁₃O₂Si]Cl, where the inhibitor's group is in square brackets", "doubts": ["Some of these results are doubtful; see the notes after them."], "r²SCAN+rVV10": {"reaction_energy_with_the_by_product_in_the_gas_eV": -0.08}, "notes_on_the_results": {"doubts": ["Its saddle wasn't followed down to the reactants and the products."]}}]}}}